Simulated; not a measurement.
{"formula": "FeO(OH)", "space_group": "Pnma", "property": "quasiparticle band gap", "method": {"name": "G₀W₀ from r²SCAN, without phonons or spin–orbit coupling, but for the values that name the coupling", "program": "VASP 6.6.1", "known_error": "In our tests on 16 magnetic insulators of 3d metals, G₀W₀ from r²SCAN missed the measured gap, mostly an optical one, by 0.35 eV on average and by 1.1 at worst, and was usually too narrow."}, "notes": ["The d orbitals of Fe are filled as in the ground state, but neither r²SCAN nor G₀W₀ has a U.", "Excitations within a partly filled d shell can absorb light far below this gap.", "VASP gives the quasiparticle levels, in the ground state's magnetic order, and our own scripts extrapolate them in k-points and basis and interpolate them between k-points.", "The remaining notes are on the crystal's structure and ground state.", "r²SCAN+U can choose the wrong magnetic order, or give one to a crystal that really has none."], "caution": "Some of these results are doubtful; see the notes after them.", "structure": {"cell": {"a": 9.986, "b": 3.027, "c": 4.615}, "sites": [["Fe", "4c", 0.1464, 0.25, 0.0522], ["O", "4c", 0.3013, 0.25, 0.8001], ["O", "4c", 0.4458, 0.25, 0.3038], ["H", "4c", 0.414, 0.25, 0.1021]], "relaxed_in": "r²SCAN+U (U = 2.5 eV on Fe)", "starting_structure": "a measured one from the Crystallography Open Database"}, "values": {"band_gap_eV": 2.82, "gap_type": "direct, or nearly so", "valence_top_at": "Γ", "conduction_bottom_at": "Γ", "least_direct_gap_eV": 2.82, "numerical_error_eV": 0.09, "band_gap_with_spin_orbit_eV": 2.82, "band_gap_in_r²SCAN_eV": 1.34, "quasiparticle_weight_at_valence_top": 0.66, "quasiparticle_weight_at_conduction_bottom": 0.63}, "ground_state": {"method": "r²SCAN+U", "program": "our DFT code", "energy_above_hull_meV_per_atom": 0, "band_gap_eV": 2.31, "magnetic_order": "antiferromagnetic"}, "notes_on_the_results": {"notes": ["Other k-points, in another valley or along a flat band, lie so near an edge in energy that whether the gap is direct is too close to tell.", "By their charge within the atoms' spheres, the states at the top are 54% O p and 35% Fe d, and those at the bottom 81% Fe d. In these runs r²SCAN's own gap is 1.34 eV. The electrons' permittivity ε∞, in the RPA on r²SCAN's orbitals, is 5.8 on the finest mesh. The quasiparticles' weights Z are 0.66 at the top and 0.63 at the bottom.", "Convergence: meshes of 6 and 16 k-points, with the screening and the empty bands cut off at 100 eV, put the two edge states 2.89 eV apart. Extrapolating the mesh changes that by 0.00 eV, and extrapolating the basis by −0.07 eV. These steps are numerical, and only their sum is G₀W₀'s gap. The basis's effect was found on a coarse mesh, with cutoffs of up to 390 eV, and carried to these states by a fit on their orbitals. The gap's numerical error is about ±0.09 eV, mostly from the basis.", "With spin–orbit coupling and the spins along c, the gap is 2.82 eV. The shifts are those of like states in PBEsol+U, at the edges' k-points and others near them in energy. They are found in a fixed potential, so any reordering of the d orbitals is left out. Self-consistent r²SCAN+U was tried first, but didn't finish, or didn't reach this state or find its like levels."]}, "run_times": {"this_property": ["Our DFT code, r²SCAN+U single point with band energies (16 atoms, 288 k-points, bands at 3 k-points, spin-polarised): 18 s on 16 vCPUs (Intel Xeon)."]}}